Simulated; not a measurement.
{"series": "Permittivity and gap: perovskite BaTiO₃ with 1 M for Ba and 1 Zr for Ti in 8 formula units, with its cations in a quasi-random order, stress-free", "what_changes": "M", "about": "These values are gathered from the members' own records, and the series may have further members that aren't given here. A pair of members is compared in the methods that have both. The methods disagree on it if two put it in opposite orders, each by more than any stated margin, and it's otherwise too close to tell if one is within that margin. Signs are counted likewise. A percentage is null where the mean size is within the margin. Agreement between methods doesn't show that they're right.", "quantities": [{"quantity": "1000 over the mean static permittivity", "methods_and_checks": ["DFT in VASP at 0 K, in small ordered cells, from structures that the learned potential PET-MAD proposed. Each functional has its own relaxations. A ferroelectric cell's permittivity is that of one frozen domain. So a dopant or strain that makes it more polar can lower it here, and yet raise it at room temperature, by bringing the Curie point nearer. No such permittivity has a check against measurements. Of the checks against measurements that bear on such cells, r²SCAN+rVV10 passed 2 and missed 3, as the members' records say. It missed the check of changes with doping and alloying. A doped cell is one arrangement in one shape of cell, either of which can decide the sign of a change."], "members": [{"member": "Ca", "note": "By formal charges, its ions' shifts give a polarisation in µC/cm² of 23.8 in r²SCAN+rVV10, 24.5 in PBEsol and 21.9 in the LDA. Its own record lists a doubt.", "r²SCAN+rVV10": 20.2, "PBEsol": 17.1, "LDA": 13.5}, {"member": "Sr", "note": "By formal charges, its ions' shifts give a polarisation in µC/cm² of 21.3 in r²SCAN+rVV10, 21.6 in PBEsol and 18.4 in the LDA. Its own record lists a doubt.", "r²SCAN+rVV10": 23.0, "PBEsol": 20.8, "LDA": 16.7}], "agreement": {"margin": 0.4, "all methods": {"on_each_member's_sign": {"agree": 2, "disagree": 0}, "on_each_pair's_order": {"agree": 1, "disagree": 0}}, "PBEsol against r²SCAN+rVV10": {"on_each_member's_sign": {"agree": 2, "disagree": 0}, "on_each_pair's_order": {"agree": 1, "disagree": 0}, "mean_difference": -2.65, "mean_absolute_difference_as_percent_of_the_mean_size": 12.3, "mean_absolute_difference_in_changes_between_members_as_percent_of_their_mean_size": 32.1}, "LDA against r²SCAN+rVV10": {"on_each_member's_sign": {"agree": 2, "disagree": 0}, "on_each_pair's_order": {"agree": 1, "disagree": 0}, "mean_difference": -6.5, "mean_absolute_difference_as_percent_of_the_mean_size": 30.1, "mean_absolute_difference_in_changes_between_members_as_percent_of_their_mean_size": 14.3}}}, {"quantity": "the permittivity between fields of ±1 MV/cm along the most polarisable axis", "methods_and_checks": ["DFT in VASP at 0 K, in small ordered cells, from structures that the learned potential PET-MAD proposed. Each functional has its own relaxations. Of the checks against measurements that bear on such cells, r²SCAN+rVV10 passed none and missed 1, as the members' records say. A doped cell is one arrangement in one shape of cell, either of which can decide the sign of a change."], "members": [{"member": "Ca", "note": "Its own record lists a doubt.", "r²SCAN+rVV10": 51.8, "PBEsol": 60.6, "LDA": 102.0}, {"member": "Sr", "note": "Its own record lists a doubt.", "r²SCAN+rVV10": 45.2, "PBEsol": 50.6, "LDA": 118.0}], "agreement": {"margin": 1.6, "all methods": {"on_each_member's_sign": {"agree": 2, "disagree": 0}, "on_each_pair's_order": {"agree": 0, "disagree": 1}}, "PBEsol against r²SCAN+rVV10": {"on_each_member's_sign": {"agree": 2, "disagree": 0}, "on_each_pair's_order": {"agree": 1, "disagree": 0}, "mean_difference": 7.1, "mean_absolute_difference_as_percent_of_the_mean_size": 14.6, "mean_absolute_difference_in_changes_between_members_as_percent_of_their_mean_size": 51.5}, "LDA against r²SCAN+rVV10": {"on_each_member's_sign": {"agree": 2, "disagree": 0}, "on_each_pair's_order": {"agree": 0, "disagree": 1}, "mean_difference": 61.5, "mean_absolute_difference_as_percent_of_the_mean_size": 126.8, "mean_absolute_difference_in_changes_between_members_as_percent_of_their_mean_size": 342.4}}}, {"quantity": "the gap, in eV", "methods_and_checks": ["DFT in VASP at 0 K, in small ordered cells, from structures that the learned potential PET-MAD proposed. Each functional has its own relaxations, but for the hybrids and any G₀W₀, which are on the r²SCAN+rVV10 structures. Of the checks against measurements that bear on such cells, HSE06 passed 1 and missed none, as the members' records say. A doped cell is one arrangement in one shape of cell, either of which can decide the sign of a change."], "members": [{"member": "Ca", "note": "Its own record lists a doubt.", "r²SCAN+rVV10": 2.85, "PBEsol": 2.44, "LDA": 2.3, "HSE06": 3.99, "dielectric-dependent hybrid": 4.06}, {"member": "Sr", "note": "Its own record lists a doubt.", "r²SCAN+rVV10": 2.85, "PBEsol": 2.43, "LDA": 2.28, "HSE06": 3.97, "dielectric-dependent hybrid": 4.03}], "agreement": {"margin": 0.02, "all methods": {"on_each_member's_sign": {"agree": 2, "disagree": 0}, "on_each_pair's_order": {"agree": 0, "disagree": 0, "too_close_to_tell": 1}}, "PBEsol against r²SCAN+rVV10": {"on_each_member's_sign": {"agree": 2, "disagree": 0}, "on_each_pair's_order": {"agree": 0, "disagree": 0, "too_close_to_tell": 1}, "mean_difference": -0.415, "mean_absolute_difference_as_percent_of_the_mean_size": 14.6, "mean_absolute_difference_in_changes_between_members_as_percent_of_their_mean_size": null}, "LDA against r²SCAN+rVV10": {"on_each_member's_sign": {"agree": 2, "disagree": 0}, "on_each_pair's_order": {"agree": 0, "disagree": 0, "too_close_to_tell": 1}, "mean_difference": -0.56, "mean_absolute_difference_as_percent_of_the_mean_size": 19.6, "mean_absolute_difference_in_changes_between_members_as_percent_of_their_mean_size": null}, "HSE06 against r²SCAN+rVV10": {"on_each_member's_sign": {"agree": 2, "disagree": 0}, "on_each_pair's_order": {"agree": 0, "disagree": 0, "too_close_to_tell": 1}, "mean_difference": 1.13, "mean_absolute_difference_as_percent_of_the_mean_size": 39.6, "mean_absolute_difference_in_changes_between_members_as_percent_of_their_mean_size": null}, "dielectric-dependent hybrid against r²SCAN+rVV10": {"on_each_member's_sign": {"agree": 2, "disagree": 0}, "on_each_pair's_order": {"agree": 0, "disagree": 0, "too_close_to_tell": 1}, "mean_difference": 1.19, "mean_absolute_difference_as_percent_of_the_mean_size": 41.9, "mean_absolute_difference_in_changes_between_members_as_percent_of_their_mean_size": null}}}]}